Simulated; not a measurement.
{"formula": "C20H10Cl2N2O2", "space_group": "P-1", "property": "band gap", "method": {"name": "HSE06, without phonons or spin–orbit coupling, but for the values that name the coupling", "program": "dft", "known_error": ""}, "notes": ["HSE06's band edges were sought on its k-mesh, at points where the ground state's bands lie at or near their edges, and where its own levels pointed to a narrower gap. So a place that symmetry doesn't fix is usually taken from those bands, and is only rough.", "Coordinates of k are in the reciprocal axes of the conventional cell."], "structure": {"cell": {"a": 3.743, "b": 5.739, "c": 16.68, "alpha": 95.91, "beta": 95.17, "gamma": 89.54}, "sites": [["C", "2i", 0.0031, 0.2528, 0.2167], ["C", "2i", 0.0297, 0.8611, 0.714], ["C", "2i", 0.0592, 0.121, 0.4338], ["C", "2i", 0.1275, 0.2435, 0.3642], ["C", "2i", 0.1284, 0.0955, 0.5778], ["C", "2i", 0.1354, 0.8475, 0.8577], ["C", "2i", 0.1836, 0.214, 0.5114], ["C", "2i", 0.211, 0.0784, 0.7212], ["C", "2i", 0.3062, 0.0664, 0.8661], ["C", "2i", 0.343, 0.1799, 0.7986], ["H", "2i", 0.14, 0.4198, 0.2237], ["H", "2i", 0.3278, 0.3786, 0.5201], ["H", "2i", 0.3967, 0.3407, 0.6592], ["H", "2i", 0.4099, 0.1444, 0.9254], ["H", "2i", 0.4756, 0.3488, 0.8051], ["O", "2i", 0.3131, 0.4245, 0.3716], ["N", "2i", 0.2558, 0.1873, 0.6542], ["Cl", "2i", 0.0918, 0.7038, 0.943]], "relaxed_in": "r²SCAN+rVV10", "starting_structure": "a measured one from the Crystallography Open Database"}, "values": {"band_gap_eV": 1.91, "gap_type": "indirect", "valence_top_at": "near k = (0.29, 0.43, −0.47)", "conduction_bottom_at": "zone-boundary point k = (0.5, −0.5, 0)", "least_direct_gap_eV": 1.94, "least_direct_gap_at": "zone-boundary point k = (0.5, 0.5, −0.5)", "band_gap_with_spin_orbit_eV": 1.91}, "ground_state": {"method": "r²SCAN+rVV10", "program": "dft", "energy_above_hull_meV_per_atom": 247, "band_gap_eV": 1.35, "magnetic_order": "none"}, "notes_on_the_results": {"notes": ["Spin–orbit coupling doesn't change the gap in r²SCAN on this structure, and so is taken not to change HSE06's."]}, "run_times": {"this_property": ["HSE06 single point with band energies (36 atoms, 60 k-points, bands at 7 k-points): 68 s on 32 vCPUs (AMD EPYC).", "r²SCAN single point, 2 runs (36 atoms): 7 s (30 k-points) and 17 s (120 k-points) on 16 vCPUs (Intel Xeon).", "r²SCAN single point with band energies, 3 runs (36 atoms, 30 k-points): from 9 s (bands at 30 k-points) to 20 s (bands at 104 k-points) on 16 vCPUs (Intel Xeon), summing to 39 s.", "r²SCAN+SOC single point with band energies (36 atoms, 30 k-points, with a search for the band edges over many further k-points): 63 s on 16 vCPUs (Intel Xeon).", "Together these used 70 vCPU-minutes.", "Of these, the runs added for a study of the band edges with spin–orbit coupling (methods run: r²SCAN, r²SCAN+SOC) used 34 vCPU-minutes.", "A calculation may also rest on runs that weren't added for it."]}}